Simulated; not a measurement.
{"formula": "FeNb2O6", "space_group": "P4_2/mnm", "property": "effective masses", "method": {"name": "r²SCAN+U without spin–orbit coupling or phonons, as the bare bands' conductivity masses, averaged over each edge's carriers at 300 K", "program": "The DFT code and BoltzTraP2 26.3.1"}, "notes": ["A carrier's mass is the harmonic mean over directions.", "The distance to the next band is the least at one k-point, among the states within 0.1 eV of the edge.", "The masses are averaged over magnetic domains.", "The moments are held in their order, which a real crystal may have lost at 300 K. Another order, even of nearly the same energy, can halve or double a heavy mass.", "Values are capped at 50 mₑ. A heavier mass is only rough, and the interpolation's noise can make it far too light.", "These masses can depend strongly on the U, and with the same U two codes differed by a quarter in one of our tests. Real carriers in such a crystal may hop as small polarons, which are left out.", "The remaining notes are on the crystal's structure and ground state.", "In our tests on oxides, the gap in r²SCAN with a U missed measured ones by 0.5 eV on average, and was about as often too wide as too narrow.", "r²SCAN+U can choose the wrong magnetic order, or give one to a crystal that really has none."], "caution": "Some of these results are doubtful; see the notes after them.", "structure": {"cell": {"a": 4.776, "c": 9.175}, "sites": [["Fe", "2a", 0, 0, 0], ["Nb", "4e", 0, 0, 0.3305], ["O", "4f", 0.311, 0.311, 0], ["O", "8j", 0.2934, 0.2934, 0.3209]], "relaxed_in": "r²SCAN+U (U = 2.5 eV on Fe)", "starting_structure": "a guess, made by putting other elements into another crystal's structure, and relaxing or resizing it with learned potentials"}, "values": {"electron_mass_mₑ": 1.8, "electron_masses_by_direction_mₑ": {"in the ab plane": 2.7, "along c": 1.1}, "electron_density_of_states_mass_mₑ": 2.2, "effective_density_of_conduction_states_at_300_K_per_cm3": 8.4e+19, "distance_to_the_next_conduction_band_of_its_spin_eV": 0.05, "hole_mass_mₑ": 25, "hole_masses_by_direction_mₑ": {"in the ab plane": "over 50", "along c": 9.2}, "hole_density_of_states_mass_mₑ": 26, "effective_density_of_valence_states_at_300_K_per_cm3": 3.3e+21, "distance_to_the_next_valence_band_of_its_spin_eV": 0.0}, "ground_state": {"method": "r²SCAN+U", "program": "dft", "energy_above_hull_meV_per_atom": 24, "magnetic_order": "antiferromagnetic"}, "notes_on_the_results": {"notes": ["Holes: 140 mₑ in the ab plane and 9.24 along c, with a harmonic mean of 24.5. Their density-of-states mass, with all bands and valleys, is 25.8 mₑ. At the edge's own wavevector, the next band of its spin lies 0.02 eV lower. Among the states within 0.1 eV of the edge, that vertical distance falls to zero.", "The magnetic cell is twice as large as the crystal's primitive cell. That folds the bands, so the next band can be the same one, brought from another wavevector.", "The remaining notes are on the crystal's structure and ground state.", "The crystal lies 24 meV per atom above another structure of this formula, a measured one (COD 1008356) in space group Pbcn."], "on_the_method": {"known_error": "We have no test on magnets or on bands as narrow as its holes', whose masses depend strongly on the functional and the U, and whose real carriers often hop as small polarons."}}, "run_times": {"this_property": ["r²SCAN+U single point with band energies, 6 runs (36 atoms, 96 k-points, spin-polarised): from 42 s (bands at 1 k-point) to 5.9 min (bands at 249 k-points) on 16 vCPUs (AMD EPYC), summing to 22 min.", "BoltzTraP2, band interpolation and Boltzmann transport (36 atoms, 16 bands, 460 irreducible k-points): 8 s on 4 vCPUs (AMD EPYC).", "Together these used 6.0 vCPU-hours."]}}